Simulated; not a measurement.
{"formula": "Ca3Au", "space_group": "Pnma", "property": "surface energy and work function", "of": {"face": "(0 1 0)", "termination": "Ca, with CaAu at 1.83 Å beneath it as cut"}, "method": {"name": "r²SCAN on a slab", "program": "dft", "known_error": "In our r²SCAN tests, work functions were 0.2 eV too low on average and up to 0.7 (37 faces of 16 crystals), and five elements' mean surface energies within 21% of measurement; compounds' are untested."}, "notes": ["The surface stress is rough: in our test on one face of a metal, it went from 0.8 to 1.9 N/m with the mesh and the thickness.", "The cut breaks 26.4 Ca–Ca (3.75 to 3.86 Å) and 7.5 Ca–Au (3.48 Å) bonds per nm², for the two new faces together.", "The slab is bare and stoichiometric. A learned potential (PET-OMat) chose its cut and starting positions, from which r²SCAN relaxed it. A reconstruction may have been missed, and no other thickness was tried.", "The values leave out spin–orbit coupling."], "structure": {"cell": {"a": 7.765, "b": 9.936, "c": 6.831}, "sites": [["Ca", "4c", 0.0367, 0.25, 0.1449], ["Ca", "8d", 0.1732, 0.0654, 0.6655], ["Au", "4c", 0.3774, 0.25, 0.9523]], "relaxed_in": "r²SCAN", "starting_structure": "a measured one from the Crystallography Open Database", "slab": {"atoms": 32, "thickness_A": 19.9, "surface_cell": {"a": 6.83, "b": 7.77, "gamma": 90.0}}}, "values": {"surface_energy_J_per_m2": 0.53, "work_function_eV": 2.73, "tensile_surface_stress_averaged_over_directions_N_per_m": 0.4, "outer_atoms_move_out_from_slab_middle_A": {"Ca": -0.15}}, "ground_state": {"method": "r²SCAN", "program": "dft", "energy_above_hull_meV_per_atom": 1, "magnetic_order": "none"}, "run_times": {"this_property": ["The learned potential PET-OMat, first guess at the structure, which DFT may not use (16 atoms): 11 s on 4 vCPUs (AMD EPYC).", "The learned potential PET-OMat, screening and relaxations of candidate slabs, 3 runs (at most 112 atoms): from 61 s (1 face) to 4.1 min (14 faces) on 16 vCPUs (AMD EPYC), summing to 6.8 min.", "r²SCAN relaxation in a fixed cell, 5 runs (cell with vacuum, 4 steps): from 56 s (32 atoms, 30 k-points) to 4.5 min (64 atoms, 12 k-points) on 16 vCPUs (AMD EPYC), summing to 9.8 min.", "r²SCAN single point, 9 runs: from 28 s (16 atoms, 432 k-points) to 4.5 min (64 atoms, 24 k-points, cell with vacuum) on 16 vCPUs (AMD EPYC), summing to 12 min.", "Together these used 7.7 vCPU-hours.", "These runs were for 5 cuts of its faces together."]}}